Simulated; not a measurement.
{"formula": "LaAu2Al", "space_group": "Pnma", "property": "relaxed structure and formation energy", "method": {"name": "r²SCAN", "program": "our DFT code", "known_error": "On alloys and other crystals with few anions or none in our tests, it missed measured formation enthalpies by 0.05 eV per atom and volumes by 1.5% on average. Its competing phases and elements may have used any of our builds. Put on one zero, their energies agreed within 0.13 meV per atom in nine of ten, but about one magnetic run in fifty ended in another state."}, "notes": ["A learned potential took the relaxation's first steps, and DFT finished it. No distortion of lower symmetry was looked for, except any that an order of spins or orbitals brings, so the crystal may be unstable against one.", "The values with spin–orbit coupling rest on a further run, with no atom moved. All the others leave it out. In our tests on six compounds, our DFT code and VASP differed by 0.01 eV per atom on average in the coupling's effect on the formation energy.", "The hull is built from a list of measured and predicted phases of these elements, in the same method. Most of those were relaxed by a learned potential and then loosely by DFT, which in a few left the potential's cell as it was.", "In our tests the cohesive energies of 22 transition metals missed by 0.4 eV per atom on average, and a compound carries its elements' errors in proportion.", "The states at the Fermi level are averaged over about 0.1 eV.", "The formation energy is relative to double hcp La, fcc Au and fcc Al.", "Our list of phases has no other structure of this formula, so none was compared."], "values": {"formation_energy_eV_per_atom": -0.785, "energy_above_hull_meV_per_atom": 65, "cohesive_energy_eV_per_atom": 4.38, "band_gap_eV": 0.0, "states_at_fermi_level_per_eV_per_atom": 0.61, "unenhanced_sommerfeld_coefficient_mJ_per_K2_per_mol_of_atoms": 1.43, "density_g_per_cm3": 10.69, "volume_Å3_per_atom": 21.73, "magnetic_order": "none", "formation_energy_with_spin_orbit_eV_per_atom": -0.812, "band_gap_with_spin_orbit_eV": 0.0, "states_at_fermi_level_with_spin_orbit_per_eV_per_atom": 0.57, "dimensions_of_bonding": 3, "is_polar": false, "nearest_neighbours_Å": {"Au–Al": 2.65, "La–Au": 3.12}, "neighbours": {"La": "10 Au (6 at 3.12 to 3.22 and 4 at 3.68 to 3.75 Å) and 3 Al (1 at 3.26, 1 at 3.29 and 1 at 3.30 Å)", "Au": "3 Al (1 at 2.65, 1 at 2.66 and 1 at 2.82 Å), 4 Au (1 at 2.83, 1 at 3.26 and 2 at 3.29 Å) and 5 La (3 at 3.12 to 3.22 and 2 at 3.68 to 3.75 Å)", "Al": "6 Au (2 at 2.65, 2 at 2.66 and 2 at 2.82 Å) and 3 La (1 at 3.26, 1 at 3.29 and 1 at 3.30 Å)"}, "lowest_mixture_of_other_formulas": [{"formula": "LaAu2Al2", "space_group": "P4/nmm", "share_of_atoms": 0.625, "formation_energy_eV_per_atom": -0.83, "structure_is_by_analogy": true}, {"formula": "LaAu2", "space_group": "Imma", "share_of_atoms": 0.375, "formation_energy_eV_per_atom": -0.883, "structure_is_from": "the Materials Project"}], "energy_above_that_mixture_meV_per_atom": 65}, "structure": {"cell": {"a": 8.303, "b": 7.062, "c": 5.93}, "sites": [["La", "4c", 0.0497, 0.25, 0.154], ["Au", "8d", 0.1754, 0.0495, 0.6086], ["Al", "4c", 0.3827, 0.25, 0.8493]], "relaxed_in": "r²SCAN", "before_relaxation": {"source": "a calculated one from the Alexandria database", "space_group": "Pnma", "cell": {"a": 8.435, "b": 7.122, "c": 5.873}, "sites": [["La", "4c", 0.0537, 0.25, 0.1528], ["Au", "8d", 0.175, 0.0485, 0.6146], ["Al", "4c", 0.3852, 0.25, 0.8501]]}}, "notes_on_the_results": {"notes": ["No lower state came from starting with parallel or opposed spins."]}, "run_times": {"relaxation_and_ground_state": ["The learned potential PET-MAD, first guess at the structure, which DFT may not use (16 atoms): 14 s on 4 vCPUs (Intel Xeon).", "Our DFT code, r²SCAN single point, 3 runs (16 atoms): from 12 s (96 k-points, light settings) to 40 s (36 k-points, spin-polarised) on 4 vCPUs, summing to 81 s.", "Our DFT code, r²SCAN single point, 9 runs: from 9 s (16 atoms, 240 k-points) to 47 s (32 atoms, 54 k-points, spin-polarised, light settings) on 16 vCPUs, summing to 2.8 min.", "Our DFT code, r²SCAN relaxation (16 atoms, 120 k-points, 5 steps): 21 s on 16 vCPUs (Intel Xeon).", "Our DFT code, r²SCAN single point with band energies (16 atoms, 144 k-points, bands at 142 k-points): 24 s on 16 vCPUs (AMD EPYC).", "Our DFT code, r²SCAN single point with density of states (16 atoms, 60 k-points, 480-point k-mesh for the density of states): 14 s on 16 vCPUs (Intel Xeon).", "Our DFT code, r²SCAN+SOC single point with density of states (16 atoms, 60 k-points, 480-point k-mesh for the density of states): 2.8 min on 16 vCPUs (Intel Xeon).", "Together these used 1.9 vCPU-hours."]}}